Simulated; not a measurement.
{"formula": "SrNi2F6", "space_group": "P-31m", "property": "surface energy and band edges", "of": {"face": "(1 0 -1 0)", "terminations": ["SrF2, with Ni at 1.51 Å beneath it as cut", "Ni, with 2 F at 0.14 Å beneath it as cut"]}, "method": {"name": "r²SCAN+U (U = 2.4 eV on Ni) on a slab, with HSE06 for the band edges that are marked so", "program": "dft", "known_error": "Magnets with a gap are untested, and on ten faces of other crystals ionisation energies were on average 0.8 eV too low in r²SCAN and 0.4 eV off in HSE06, and up to 1.7 and 1.1 too low. No slab in those tests had a U."}, "notes": ["The slab was started in the crystal's magnetic order, and no other was tried at the face.", "The band edges are the crystal's own, and leave out the face's states in the gap, which either side may hold.", "The moments are sizes, for each element's outermost atoms, however deep those lie. Each is within a sphere whose radius is about 0.4 of its atom's shortest bond, so a change in that bond at the face changes the value by that alone.", "The cut breaks 7.3 Ni–F (2.01 Å) and 7.3 Sr–F (2.43 Å) bonds per nm², for the two new faces together.", "The slab's two sides differ, so its energy and stress are their means, and any pair of numbers is in the order of the terminations.", "With a U, the d or f electrons at a face may have several states, and no other was sought.", "The slab is bare and stoichiometric. A learned potential (PET-OMat) chose its cut and starting positions, from which r²SCAN+U relaxed it, with its middle held. A reconstruction may have been missed.", "The remaining notes are on the crystal's structure and ground state.", "In our tests on five chlorides and bromides, the gap in r²SCAN with a U was up to 1.5 eV too narrow. We have tested no fluoride, whose gap may be several eV too narrow.", "r²SCAN+U can choose the wrong magnetic order, or give one to a crystal that really has none."], "caution": "The crystal's structure or ground state is in some doubt; see the notes after the results.", "structure": {"cell": {"a": 5.247, "c": 5.24}, "sites": [["Sr", "1a", 0, 0, 0], ["Ni", "2d", "1/3", "2/3", 0.5], ["F", "6k", 0.3637, 0, 0.2884]], "relaxed_in": "r²SCAN+U (U = 2.4 eV on Ni)", "starting_structure": "a calculated one from the Alexandria database", "slab": {"atoms": 45, "thickness_A": 22.7, "surface_cell": {"a": 5.24, "b": 5.25, "gamma": 90.0}}}, "values": {"mean_surface_energy_J_per_m2": 0.88, "ionisation_energy_eV": [6.28, 7.71], "electron_affinity_eV": [1.04, 2.48], "ionisation_energy_hse06_eV": [6.84, 8.25], "electron_affinity_hse06_eV": [0.51, 1.92], "filled_surface_states_above_valence_top_eV": 0.2, "empty_surface_states_below_conduction_bottom_eV": 1.01, "mean_tensile_surface_stress_averaged_over_directions_N_per_m": -0.1, "outer_atoms_move_out_from_slab_middle_A": [{"F": -0.02, "Sr": -0.27}, {"Ni": -0.21}], "moment_within_spheres_of_topmost_atoms_μB": [{"Ni": 1.75}, {"Ni": 1.66}], "their_moment_within_spheres_in_the_crystal_μB": [{"Ni": 1.75}, {"Ni": 1.75}]}, "ground_state": {"method": "r²SCAN+U", "program": "dft", "energy_above_hull_meV_per_atom": 14, "magnetic_order": "ferromagnetic", "kind_of_order_is_decided_in_this_method": false}, "notes_on_the_results": {"notes": ["Another cut of this face gives 0.84 J/m².", "The remaining notes are on the crystal's structure and ground state.", "The magnetic order is undecided, since the lowest states are too close to rank with confidence.", "The gap depends on the order: in r²SCAN+U and on the same k-points, another state, with opposed spins and no net moment, has a gap that is 0.07 eV wider."]}, "run_times": {"this_property": ["The learned potential PET-OMat, first guess at the structure, which DFT may not use (9 atoms): 8 s on 4 vCPUs (Intel Xeon).", "The learned potential PET-OMat, screening and relaxations of candidate slabs, 3 runs (at most 96 atoms): from 66 s (1 face) to 5.6 min (12 faces) on 16 vCPUs, summing to 7.9 min.", "r²SCAN+U relaxation in a fixed cell, 8 runs (spin-polarised, cell with vacuum): from 26 s (27 atoms, 16 k-points, 4 steps) to 1.9 min (90 atoms, 8 k-points, 3 steps) on 16 vCPUs (Intel Xeon), summing to 9.1 min.", "r²SCAN+U single point, 12 runs (spin-polarised, cell with vacuum): from 19 s (27 atoms, 6 k-points) to 2.8 min (90 atoms, 8 k-points) on 16 vCPUs (Intel Xeon), summing to 11 min.", "r²SCAN+U single point, 5 runs (spin-polarised): from 17 s (9 atoms, 96 k-points) to 42 s (18 atoms, 48 k-points) on 4 vCPUs (Intel Xeon), summing to 2.4 min.", "r²SCAN+U single point with band energies, 4 runs (spin-polarised, cell with vacuum): from 1.9 min (54 atoms, 12 k-points, bands at 18 k-points) to 5.7 min (90 atoms, 8 k-points, bands at 22 k-points) on 16 vCPUs (Intel Xeon), summing to 13 min.", "r²SCAN+U single point with band energies (9 atoms, 4×4×4 k-mesh, bands at 1 k-point, spin-polarised): 10 s on 4 vCPUs (Intel Xeon).", "HSE06 single point with band energies (9 atoms, 4×4×4 k-mesh, bands at 3 k-points, spin-polarised): 32 s on 16 vCPUs (AMD EPYC).", "HSE06 single point, 4 runs (spin-polarised, cell with vacuum): from 2.1 min (27 atoms, 9 k-points) to 5.3 min (54 atoms, 6 k-points) on 16 vCPUs (Intel Xeon), summing to 14 min.", "Together these used 15 vCPU-hours.", "These runs were for 4 cuts of its faces together."]}}